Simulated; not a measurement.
{"formula": "K2PbO3", "space_group": "P6_3/mcm", "property": "band gap", "method": {"name": "HSE06, without phonons or spin–orbit coupling, but for the values that name the coupling", "program": "dft", "known_error": "In our tests on 150 semiconductors to which it gave 1 to 4 eV, HSE06 missed the measured gap by 0.3 eV on average, and was up to about 1 eV too narrow in ionic ones."}, "notes": ["The change that spin–orbit coupling makes to the gap is from HSE06 made self-consistent with it.", "The remaining notes are on the crystal's structure and ground state.", "The measured crystal that matches it was made under high pressure, and may be only metastable at normal pressure."], "caution": "The crystal's structure or ground state is in some doubt; see the notes after the results.", "structure": {"cell": {"a": 6.014, "c": 12.405}, "sites": [["K", "2b", 0, 0, 0], ["K", "6g", 0.3113, 0, 0.25], ["Pb", "4d", "1/3", "2/3", 0], ["O", "12k", 0.3867, 0, 0.6001]], "relaxed_in": "r²SCAN", "starting_structure": "a measured one from the Crystallography Open Database"}, "values": {"band_gap_eV": 2.42, "gap_type": "indirect", "valence_top_at": "K", "conduction_bottom_at": "Γ", "least_direct_gap_eV": 2.52, "least_direct_gap_at": "Γ", "band_gap_with_spin_orbit_eV": 2.42, "least_direct_gap_with_spin_orbit_eV": 2.52}, "ground_state": {"method": "r²SCAN", "program": "dft", "energy_above_hull_meV_per_atom": 0, "band_gap_eV": 1.69, "band_gap_with_spin_orbit_eV": 1.7, "magnetic_order": "none"}, "notes_on_the_results": {"notes": ["The remaining notes are on the crystal's structure and ground state.", "Learned potentials relaxed some other structures of this formula and put them higher, and DFT didn't calculate them, so one may still be lower."]}, "run_times": {"this_property": ["HSE06 single point with band energies, 2 runs (24 atoms): 31 s (18 k-points, bands at 1 k-point) and 55 s (32 k-points, bands at 3 k-points) on 16 vCPUs (AMD EPYC).", "HSE06+SOC single point with band energies (24 atoms, 18 k-points, bands at 1 k-point): 2.7 min on 32 vCPUs (AMD EPYC).", "Together these used 1.8 vCPU-hours."]}}